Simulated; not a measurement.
{"formula": "Cd0.625Ti0.375S", "space_group": "P6_3mc", "property": "random alloy", "of": {"alloy": "Cd1-xTixS", "x": 0.375}, "method": {"name": "r²SCAN+rVV10 on a special quasirandom cell of 64 atoms, at 0 K and without the entropy of mixing; the gap is HSE06's without spin–orbit coupling, from that cell's highest filled level to its lowest empty one", "program": "The DFT code, and icet 4.0 for the arrangement", "known_error": "In our tests on 44 magnetic insulators of 3d metals, HSE06 missed the measured gap, mostly an edge of absorption, by 0.7 eV on average, and was usually too wide."}, "notes": ["The gap is that of one small arrangement, whose outermost levels may lie on a few atoms, so it can differ in a larger cell.", "Without a U, r²SCAN's gap in a compound with moments on an open d shell can be several times too narrow, or missing.", "HSE06 can hold up the moments of an open d shell, and open a false gap in a compound that is really a metal, or make a real gap far too wide.", "The distances are means over each shared site's 4 nearest atoms in the structure that is given, and leave out any bond that the cell has formed since.", "The formation energy is relative to hcp Cd, ω-Ti (lower in r²SCAN+rVV10 than its usual form) and orthorhombic S₈."], "caution": "Some of these results are doubtful; see the notes after them.", "values": {"band_gap_eV": 0.85, "mixing_energy_meV_per_atom": 103.8, "interaction_parameter_eV_per_shared_site": 0.886, "formation_energy_eV_per_atom": -0.89, "net_spin_moment_μB_per_atom": 0.28, "mean_sizes_of_spin_moments_in_atomic_spheres_μB": {"Ti": 1.03}, "density_g_per_cm3": 4.36, "volume_Å3_per_atom": 22.91, "volume_above_vegards_law_percent": 2.6, "mean_lengths_of_the_given_structures_bonds_Å": {"Cd–S": 2.58, "Ti–S": 2.44}}, "structure": {"cell": {"a": 4.103, "c": 6.286}, "sites": [[{"Cd": 0.625, "Ti": 0.375}, "2b", "1/3", "2/3", 0], ["S", "2b", "1/3", "2/3", 0.3999]], "relaxed_in": "r²SCAN+rVV10", "starting_structure": "one between the relaxed CdS and TiS, both begun in the structure of CdS, which is a measured one from the Crystallography Open Database"}, "ground_state": {"method": "r²SCAN+rVV10", "program": "dft", "energy_above_hull_meV_per_atom": 238}, "notes_on_the_results": {"notes": ["Those differ slightly, which adds to the error of any difference between the runs, and can by itself fail a check.", "The cell didn't keep the structure that is given, since its atoms moved up to 1.2 Å from their sites, so its values are those of a distorted form.", "TiS relaxes far from this structure, into space group P6_3/mmc, and the mixing energy and Vegard's law are taken from that form.", "By a learned potential, TiS would distort in this structure and gain 1 meV per atom. Its energy and volume leave that out, while the alloy's cell was free to distort, so the mixing energy may be too low, and the departure from Vegard's law may be the distortion's.", "Among measured and predicted phases the hull is of CdS (P6_3mc) and TiS (P-6m2), and lies 134 meV per atom below those end members.", "Neither end member was found to have moments, and the cell was started with parallel spins on Ti. Another cell, which was started without spin, gave a mixing energy of 120.2 meV per atom, at x = 0.375. No other start was tried, so a lower state may exist.", "The structure is the supercell's average, in CdS's symmetry, and the atoms lie up to 1.20 Å from its sites. A learned potential took the relaxation's first steps, and DFT finished it."]}, "run_times": {"this_property": ["r²SCAN+rVV10 single point, 2 runs (4 atoms): 6 s (144 k-points, spin-polarised) and 7 s (486 k-points) on 4 vCPUs (AMD EPYC).", "r²SCAN+rVV10 relaxation (4 atoms, 144 k-points, 5 steps): 4 s on 4 vCPUs (AMD EPYC 9R45).", "r²SCAN+rVV10 single point with band energies, 2 runs (4 atoms, 144 k-points): 6 s (bands at 3 k-points) and 7 s (bands at 64 k-points) on 4 vCPUs (AMD EPYC).", "The learned potential PET-MAD, first guess at the structure, which DFT may not use (4 atoms): 12 s on 4 vCPUs (AMD EPYC).", "r²SCAN+rVV10 single point, 19 runs: from 6 s (4 atoms, 147 k-points, spin-polarised) to 17 s (4 atoms, 1,024 k-points) on 4 vCPUs (AMD EPYC), summing to 2.9 min.", "r²SCAN+rVV10 single point, 5 runs: from 8 s (8 atoms, 300 k-points, spin-polarised, light settings) to 7.9 min (64 atoms, 4×4×4 k-mesh, spin-polarised) on 16 vCPUs (AMD EPYC), summing to 11 min.", "r²SCAN+rVV10 relaxation, 6 runs (4 atoms): from 7 s (648 k-points, 4 steps) to 14 s (486 k-points, 9 steps) on 4 vCPUs (AMD EPYC), summing to 64 s.", "r²SCAN+rVV10 relaxation, 12 runs: from 10 s (8 atoms, 288 k-points, 6 steps) to 6.5 min (64 atoms, 3×3×3 k-mesh, spin-polarised, 5 steps) on 16 vCPUs (AMD EPYC), summing to 13 min.", "r²SCAN+rVV10 relaxation, 6 runs (4 atoms): from 12 s (648 k-points, 3 steps) to 3.6 min (486 k-points, spin-polarised, 12 steps) on 16 vCPUs (AMD EPYC), summing to 9.6 min.", "r²SCAN+rVV10 single point with band energies (4 atoms, 800 k-points, bands at 248 k-points): 7 s on 4 vCPUs (AMD EPYC).", "r²SCAN+rVV10 single point with band energies, 2 runs (64 atoms, 4×4×4 k-mesh, spin-polarised): 11 min (bands at 106 k-points) and 15 min (bands at 79 k-points) on 16 vCPUs (AMD EPYC).", "The learned potential PET-OMat, relaxations of the shaken end members, with the choice of their supercell (64 atoms): 41 s on 4 vCPUs (AMD EPYC).", "icet and the learned potential PET-OMat, search for a special quasirandom structure, and its relaxation to start DFT from (64 atoms): 1.8 min on 4 vCPUs (AMD EPYC).", "r²SCAN+rVV10 relaxation, unconverged, 5 runs (64 atoms, 3×3×3 k-mesh): from 4.5 min (6 steps) to 11 min (spin-polarised, 6 steps) on 16 vCPUs (AMD EPYC), summing to 35 min.", "HSE06 single point with band energies, 2 runs (64 atoms, 4 k-points, spin-polarised): 1.8 h (bands at 3 k-points) and 2.5 h (bands at 7 k-points) on 32 vCPUs (AMD EPYC).", "PBEsol+U single point, 2 runs (64 atoms, 4 k-points, spin-polarised): 45 to 46 s each on 16 vCPUs (AMD EPYC).", "PBEsol+U search for the lowest filling of the orbitals (64 atoms, 4 k-points, spin-polarised, light settings): 40 min on 16 vCPUs (Intel Xeon).", "HSE06 single point with band energies (64 atoms, 4 k-points, bands at 3 k-points, spin-polarised): 7.0 min on 32 vCPUs (AMD EPYC).", "Together these used 178 vCPU-hours.", "Its runs, timed or not, include those on its pure end members."]}}